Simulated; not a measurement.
{"formula": "Ag5Au4Al2", "space_group": "P2/m", "property": "electric field gradients and quadrupole couplings", "method": {"name": "r²SCAN", "program": "dft", "known_error": "These runs use's own PAW data, which differ from the ground state's."}, "notes": ["The gradients are for atoms at rest. Vzz is the tensor's principal value of largest size. A coupling is the size of eQVzz/h, for the isotope's tabulated quadrupole moment Q (Stone, IAEA, INDC(NDS)-0833, 2021). A site's number counts its element's sites in the structure's order.", "Spin–orbit coupling is left out, which can move the gradients at and beside Au. In our tests it moved some heavy elements' by next to nothing, and Bi's in Bi₂Se₃ by over half."], "caution": "Some of these results are doubtful; see the notes after them.", "values": {"sites": {"Ag1": {"Vzz_1e21_V_per_m2": -7.61, "asymmetry": 0.39}, "Ag2": {"Vzz_1e21_V_per_m2": -2.54, "asymmetry": 0.27}, "Ag3": {"Vzz_1e21_V_per_m2": -3.25, "asymmetry": 0.11}, "Au1": {"Vzz_1e21_V_per_m2": -12.6, "asymmetry": 0.79, "Vzz_axis": "along b (towards a neighbouring Au)", "isotope": "197Au", "quadrupole_coupling_size_MHz": 167, "highest_NQR_line_MHz": 91.6}, "Au2": {"Vzz_1e21_V_per_m2": 16.4, "asymmetry": 0.74, "Vzz_axis": "at 80° to its shortest bond (to Al)", "isotope": "197Au", "quadrupole_coupling_size_MHz": 217, "highest_NQR_line_MHz": 118}, "Al": {"Vzz_1e21_V_per_m2": -0.99, "asymmetry": 0.82, "isotope": "27Al", "quadrupole_coupling_size_MHz": 3.51, "highest_NQR_line_MHz": 0.956}}}, "structure": {"cell": {"a": 7.297, "b": 2.887, "c": 9.067, "beta": 94.06}, "sites": [["Ag", "1a", 0, 0, 0], ["Ag", "2m", 0.0328, 0, 0.3277], ["Ag", "2m", 0.3255, 0, 0.8542], ["Au", "2n", 0.2769, 0.5, 0.5659], ["Au", "2n", 0.3057, 0.5, 0.1309], ["Al", "2m", 0.4176, 0, 0.3534]], "relaxed_in": "r²SCAN", "starting_structure": "a calculated one from the Alexandria database"}, "ground_state": {"method": "r²SCAN", "program": "dft", "energy_above_hull_meV_per_atom": 42, "magnetic_order": "none"}, "notes_on_the_results": {"notes": ["By Löwdin's projections in the DFT code, Au1's d orbitals hold 9.67 electrons, and dxy + dx²−y² − (dxz + dyz)/2 − dz² is +0.02, with z along the axis of Vzz; Au2's d orbitals hold 9.71 electrons, and dxy + dx²−y² − (dxz + dyz)/2 − dz² is −0.08, with z along the axis of Vzz. These counts move charge from anions to cations, so they compare only between sites with like neighbours, and to about 0.03 electron. A positive imbalance makes Vzz more positive, but uneven p orbitals, which aren't counted, often outweigh it.", "The gradient at Au1 and Au2 is less sure than the known error says. Those of linear gold(I) were 11 to 38% too small, and those of square-planar gold(III) up to 1.9 mm/s off, most of all where the measured one is near zero.", "At Ag1, Ag2, Ag3 and Al, a coarser mesh of k-points may change the gradient by up to a quarter, or by 0.04 × 10²¹ V/m² where it is small.", "Where the asymmetry is near 1, Vzz's sign and axis say little."]}, "run_times": {"this_property": ["r²SCAN single point with electric field gradients (11 atoms, 990 k-points): 27 s on 16 vCPUs (Intel Xeon).", "r²SCAN single point with electric field gradients on a coarser k-mesh as a check (11 atoms, 440 k-points): 89 s on 4 vCPUs (Intel Xeon).", "r²SCAN single point (11 atoms, 440 k-points): 20 s on 16 vCPUs (AMD EPYC).", "Together these used 18 vCPU-minutes."]}}